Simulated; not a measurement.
{"material": "amorphous Sn₀.₈Ga₀.₂O₁.₉ on Si", "family": "amorphous insulators on silicon, germanium and other cubic channels", "design": {"channel": "Si", "host": "Sn", "guest": "Ga", "share": 0.2, "nitrogen": 0}, "what": "one cell of amorphous Sn₀.₈Ga₀.₂O₁.₉", "formula": "Ga8Sn32O76", "method": "Quenched from the melt with the learned potential PET-MAD, which also gave the vibrations, and relaxed with its cell in r²SCAN (our DFT code). The gap with vibrations is from one snapshot, so its difference from the gap at rest is noisy. A gap is at Γ. It passes over one filled level for every 20 anions, and up to as many empty ones that are spread over fewer than ten atoms. The optical permittivity is from r²SCAN in VASP.", "check_against_measurements": {"summary": "This method failed its check, against internal photoemission from one group on 12 channels and photoemission from seven groups on silicon. Between channels, a change in the insulator's conduction edge over the channel's valence edge was 0.68 eV off (root mean square), where 0.5 was allowed and predicting no change gives 0.70. A change of insulator was 0.69 eV off for electrons, against 0.64, and 0.87 for holes, against 0.92. Without silica, both were about twice as far off as predicting no change. Against internal photoemission, the conduction edges of insulators other than silica lay 0.5 eV too low on silicon, on average, and 0.5 eV too high on germanium. Barriers for holes were 0.7 eV too high on average, and Al₂O₃'s and HfO₂'s on silicon 0.9 to 2.3 eV too high. Nine of the alloy channels weren't compared, SiGe among them. The channel's gap, which the barrier for electrons subtracts, is unchecked, as are the density, the permittivity and the bonds.", "properties": {}}, "caveats": ["By our own rule, a cell is partly crystallised if its cations' strongest Bragg peak is over half a perfect crystal's. Glassy ones have 0.15 to 0.4 of it, and some lie between.", "The hybrid's gaps of these glasses can miss those of real films by about 2 eV either way. Silica's is 9.9 eV against a measured 8.9 (Afanas'ev and Stesmans, 2000)."], "quench_ps": 15.0, "partly_crystallised": false, "density_g_cm3": 6.129, "optical_permittivity_zz": 4.152, "gap_ev": {"r2scan": 1.439, "hse06": 2.479, "dielectric_dependent_pbe0": 3.123, "dielectric_dependent_pbe0_with_vibrations": 2.908}, "cations": {"Ga": {"anions_around": 4.375, "median_bond_angstrom": 1.869}, "Sn": {"anions_around": 5.875, "median_bond_angstrom": 2.075}}, "largest_force_left_ev_angstrom": 0.041, "structure_from_learned_potential": {"lattice_angstrom": [[11.542, 0.0, 0.0], [0.0, 11.542, 0.0], [0.0, 0.0, 11.542]], "sites_fractional": [["O", 0.3057, 0.7486, 0.5432], ["Ga", 0.676, 0.0986, 0.1555], ["O", 0.4642, 0.1431, 0.8494], ["O", 0.5366, 0.0296, 0.1265], ["Sn", 0.9173, 0.908, 0.0729], ["O", 0.0974, 0.8924, 0.1019], ["Sn", 0.1106, 0.1689, 0.9658], ["O", 0.7505, 0.1878, 0.0474], ["Sn", 0.2525, 0.7662, 0.7016], ["O", 0.6481, 0.328, 0.6935], ["O", 0.7197, 0.0062, 0.518], ["Sn", 0.6526, 0.7237, 0.3075], ["O", 0.6824, 0.7299, 0.1381], ["Sn", 0.1761, 0.0288, 0.7171], ["O", 0.6179, 0.4617, 0.9405], ["O", 0.6175, 0.7558, 0.4794], ["Sn", 0.9543, 0.5249, 0.5725], ["Sn", 0.2131, 0.681, 0.4191], ["O", 0.7419, 0.9537, 0.1009], ["Sn", 0.3656, 0.6769, 0.1824], ["O", 0.7397, 0.1184, 0.306], ["O", 0.6305, 0.9449, 0.8822], ["O", 0.7833, 0.5592, 0.6247], ["O", 0.836, 0.8193, 0.9368], ["O", 0.4013, 0.3357, 0.6254], ["Sn", 0.9507, 0.8437, 0.6115], ["O", 0.3607, 0.6641, 0.8298], ["O", 0.1922, 0.0342, 0.8958], ["Sn", 0.0171, 0.264, 0.6567], ["O", 0.629, 0.9038, 0.3204], ["O", 0.0838, 0.787, 0.3383], ["Sn", 0.1273, 0.4517, 0.3147], ["O", 0.6021, 0.5712, 0.7571], ["O", 0.1669, 0.5007, 0.9992], ["O", 0.2519, 0.2659, 0.9459], ["O", 0.2599, 0.7287, 0.0555], ["O", 0.0936, 0.5486, 0.4523], ["Sn", 0.7772, 0.6599, 0.009], ["Sn", 0.2527, 0.8991, 0.0012], ["O", 0.4175, 0.5505, 0.0631], ["O", 0.6064, 0.7143, 0.9419], ["Sn", 0.7502, 0.4614, 0.7756], ["Sn", 0.9656, 0.1894, 0.1936], ["O", 0.7895, 0.3341, 0.8914], ["Ga", 0.5555, 0.371, 0.5606], ["Ga", 0.9595, 0.7192, 0.2688], ["Sn", 0.6963, 0.3568, 0.0465], ["O", 0.9254, 0.011, 0.2242], ["O", 0.0119, 0.1965, 0.8151], ["O", 0.8607, 0.2069, 0.5792], ["O", 0.9186, 0.7353, 0.1156], ["Ga", 0.1729, 0.8999, 0.2494], ["O", 0.9863, 0.5578, 0.254], ["O", 0.5418, 0.8314, 0.6772], ["Sn", 0.6944, 0.1586, 0.635], ["Ga", 0.4722, 0.2933, 0.2638], ["O", 0.781, 0.4984, 0.1076], ["O", 0.4284, 0.9598, 0.4302], ["O", 0.2969, 0.972, 0.1612], ["O", 0.5471, 0.0608, 0.6469], ["Ga", 0.4608, 0.5352, 0.4199], ["Sn", 0.6472, 0.6748, 0.6278], ["O", 0.2381, 0.5757, 0.2657], ["Sn", 0.7813, 0.9128, 0.8035], ["Sn", 0.4983, 0.5807, 0.8975], ["O", 0.9387, 0.9492, 0.7432], ["O", 0.5945, 0.282, 0.167], ["O", 0.0932, 0.3188, 0.218], ["O", 0.1496, 0.6275, 0.7412], ["O", 0.9819, 0.6922, 0.5518], ["O", 0.9521, 0.0435, 0.97], ["O", 0.8336, 0.5796, 0.8724], ["O", 0.5591, 0.5321, 0.5432], ["Sn", 0.2335, 0.1949, 0.2637], ["Sn", 0.1997, 0.6392, 0.908], ["O", 0.3131, 0.5283, 0.4783], ["O", 0.8267, 0.7855, 0.3363], ["O", 0.4841, 0.3779, 0.3954], ["O", 0.3951, 0.4191, 0.8731], ["O", 0.1257, 0.8821, 0.634], ["Sn", 0.4801, 0.9772, 0.7935], ["O", 0.891, 0.4165, 0.4358], ["Sn", 0.8342, 0.4827, 0.2737], ["Ga", 0.2703, 0.3845, 0.5392], ["O", 0.3326, 0.3332, 0.1805], ["Sn", 0.3089, 0.4104, 0.0278], ["O", 0.3268, 0.9359, 0.7143], ["Sn", 0.8579, 0.1777, 0.9074], ["O", 0.7639, 0.0962, 0.7836], ["O", 0.7774, 0.8017, 0.6688], ["O", 0.833, 0.3109, 0.2426], ["O", 0.1694, 0.0406, 0.3462], ["Sn", 0.8114, 0.2528, 0.4139], ["O", 0.2217, 0.3163, 0.3972], ["O", 0.4761, 0.8144, 0.165], ["Sn", 0.7971, 0.9594, 0.3572], ["O", 0.1298, 0.1271, 0.1364], ["O", 0.4891, 0.6346, 0.3018], ["O", 0.2961, 0.7923, 0.302], ["O", 0.9701, 0.1817, 0.3721], ["Sn", 0.5629, 0.9219, 0.5253], ["O", 0.1226, 0.3867, 0.6036], ["O", 0.9212, 0.408, 0.6987], ["Ga", 0.0471, 0.0605, 0.4447], ["O", 0.3996, 0.1498, 0.2899], ["O", 0.18, 0.8108, 0.8657], ["Sn", 0.5881, 0.8671, 0.0397], ["O", 0.4215, 0.9027, 0.9444], ["O", 0.7128, 0.5671, 0.3489], ["O", 0.6516, 0.252, 0.4862], ["Sn", 0.4442, 0.9668, 0.2611], ["O", 0.0793, 0.1117, 0.5905], ["O", 0.2301, 0.1938, 0.7161], ["Sn", 0.3664, 0.2659, 0.7907], ["O", 0.9702, 0.2565, 0.0314], ["O", 0.9401, 0.9458, 0.4672]]}, "structure_after_r2scan": {"lattice_angstrom": [[11.359, -0.23, -0.197], [-0.23, 11.411, -0.129], [-0.197, -0.129, 11.658]], "sites_fractional": [["O", 0.32, 0.7525, 0.5443], ["Ga", 0.6755, 0.1017, 0.1554], ["O", 0.4735, 0.1424, 0.8463], ["O", 0.532, 0.0313, 0.1258], ["Sn", 0.9075, 0.9021, 0.0782], ["O", 0.0889, 0.8925, 0.095], ["Sn", 0.1162, 0.1756, 0.9644], ["O", 0.7438, 0.1911, 0.0459], ["Sn", 0.2513, 0.7652, 0.6945], ["O", 0.6579, 0.3251, 0.6875], ["O", 0.716, 0.0019, 0.5151], ["Sn", 0.6485, 0.717, 0.3043], ["O", 0.6663, 0.7156, 0.1348], ["Sn", 0.1529, 0.0157, 0.7242], ["O", 0.6216, 0.4974, 0.9801], ["O", 0.6242, 0.7513, 0.4829], ["Sn", 0.9839, 0.5425, 0.5966], ["Sn", 0.2215, 0.6966, 0.4131], ["O", 0.7348, 0.9477, 0.1123], ["Sn", 0.3549, 0.677, 0.1764], ["O", 0.7395, 0.1185, 0.3068], ["O", 0.6387, 0.9503, 0.8842], ["O", 0.7982, 0.5676, 0.636], ["O", 0.8331, 0.8054, 0.941], ["O", 0.4072, 0.3271, 0.6268], ["Sn", 0.9436, 0.846, 0.6005], ["O", 0.3432, 0.647, 0.8127], ["O", 0.1696, 0.0242, 0.9018], ["Sn", 0.0302, 0.2638, 0.6644], ["O", 0.6186, 0.8951, 0.318], ["O", 0.0878, 0.8006, 0.3404], ["Sn", 0.1247, 0.455, 0.3337], ["O", 0.6103, 0.564, 0.7625], ["O", 0.1645, 0.4785, 0.9663], ["O", 0.2722, 0.2533, 0.9593], ["O", 0.2424, 0.7198, 0.0451], ["O", 0.1085, 0.5634, 0.4681], ["Sn", 0.7649, 0.6455, 0.0134], ["Sn", 0.2469, 0.8935, 0.9964], ["O", 0.4084, 0.5591, 0.0565], ["O", 0.5971, 0.7223, 0.9309], ["Sn", 0.7678, 0.4615, 0.7697], ["Sn", 0.9685, 0.1942, 0.1976], ["O", 0.772, 0.3371, 0.8922], ["Ga", 0.5634, 0.3674, 0.5574], ["Ga", 0.9564, 0.7236, 0.2796], ["Sn", 0.6955, 0.3626, 0.0495], ["O", 0.9267, 0.0156, 0.2217], ["O", 0.0053, 0.2028, 0.8222], ["O", 0.8699, 0.2062, 0.5809], ["O", 0.9084, 0.7324, 0.1285], ["Ga", 0.1687, 0.9091, 0.2414], ["O", 0.9893, 0.5645, 0.2715], ["O", 0.535, 0.8234, 0.6771], ["Sn", 0.6976, 0.1534, 0.6258], ["Ga", 0.4796, 0.295, 0.2643], ["O", 0.8025, 0.4921, 0.1152], ["O", 0.4288, 0.9649, 0.4268], ["O", 0.2944, 0.9737, 0.1528], ["O", 0.5452, 0.0559, 0.6436], ["Ga", 0.4692, 0.5359, 0.4197], ["Sn", 0.6543, 0.6741, 0.6347], ["O", 0.2323, 0.5808, 0.2691], ["Sn", 0.8048, 0.9233, 0.821], ["Sn", 0.4947, 0.5805, 0.89], ["O", 0.9659, 0.9528, 0.7388], ["O", 0.5981, 0.2868, 0.1684], ["O", 0.0942, 0.3308, 0.2181], ["O", 0.1174, 0.6236, 0.7182], ["O", 0.9515, 0.6956, 0.5238], ["O", 0.9048, 0.0245, 0.9505], ["O", 0.845, 0.5733, 0.8851], ["O", 0.5674, 0.531, 0.547], ["Sn", 0.2384, 0.203, 0.2634], ["Sn", 0.1827, 0.6284, 0.8915], ["O", 0.3225, 0.5285, 0.4775], ["O", 0.8201, 0.7873, 0.3363], ["O", 0.4877, 0.3758, 0.3996], ["O", 0.4071, 0.4131, 0.8768], ["O", 0.1253, 0.8697, 0.6163], ["Sn", 0.4856, 0.9737, 0.7909], ["O", 0.9024, 0.4228, 0.4438], ["Sn", 0.8356, 0.4829, 0.2852], ["Ga", 0.2819, 0.3867, 0.5407], ["O", 0.3386, 0.3434, 0.1845], ["Sn", 0.3121, 0.4101, 0.0277], ["O", 0.3169, 0.9397, 0.7212], ["Sn", 0.8476, 0.1842, 0.9077], ["O", 0.7716, 0.0959, 0.7713], ["O", 0.7822, 0.8136, 0.68], ["O", 0.8384, 0.3096, 0.2492], ["O", 0.1724, 0.0469, 0.3411], ["Sn", 0.8239, 0.2562, 0.4192], ["O", 0.2212, 0.3159, 0.4014], ["O", 0.4658, 0.8138, 0.152], ["Sn", 0.789, 0.9604, 0.3548], ["O", 0.1311, 0.1343, 0.1346], ["O", 0.4798, 0.6376, 0.3023], ["O", 0.2988, 0.8026, 0.2931], ["O", 0.9803, 0.187, 0.3747], ["Sn", 0.556, 0.9117, 0.5261], ["O", 0.1361, 0.3878, 0.6073], ["O", 0.937, 0.4116, 0.7056], ["Ga", 0.0549, 0.0632, 0.4423], ["O", 0.4028, 0.1512, 0.2879], ["O", 0.1716, 0.8004, 0.8526], ["Sn", 0.5821, 0.8674, 0.0344], ["O", 0.4165, 0.8992, 0.9367], ["O", 0.6984, 0.555, 0.3409], ["O", 0.6588, 0.2505, 0.4808], ["Sn", 0.4433, 0.9634, 0.2584], ["O", 0.0882, 0.1117, 0.5895], ["O", 0.2157, 0.191, 0.7428], ["Sn", 0.3728, 0.2599, 0.7883], ["O", 0.9697, 0.2456, 0.0318], ["O", 0.9361, 0.9534, 0.4636]]}, "run_times": ["r²SCAN and HSE06 on the channel's crystal in our DFT code (8 atoms): 26 s on 16 vCPUs (Intel Xeon).", "melt, quench and vibrations of the glass with PET-MAD, 6 runs (116 atoms): 1,945 to 2,359 s each on 4 vCPUs (AMD EPYC, Intel Xeon).", "r²SCAN relaxation of the glass in our DFT code, 6 runs (116 atoms): 123 to 520 s each on 16 vCPUs (AMD EPYC, Intel Xeon).", "levels of the glass in our DFT code, once with HSE06 and twice with dielectric-dependent PBE0, 6 runs (116 atoms): 634 to 884 s each on 16 vCPUs (Intel Xeon).", "melt and quench of the insulator on the channel with PET-MAD, 10 runs (220 atoms): 538 to 1,325 s each on 16 vCPUs (AMD EPYC, Intel Xeon).", "r²SCAN relaxation of the stack in our DFT code, 10 runs (220 atoms): 168 to 355 s each on 16 vCPUs (AMD EPYC, Intel Xeon)."]}